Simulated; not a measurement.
{"formula": "Ta5NbC4", "space_group": "C2/m", "property": "orbital make-up of the electronic states", "method": {"name": "r²SCAN, with Löwdin's projections of the states", "program": "our DFT code", "known_error": "In our tests on 61 crystals, our DFT code and VASP agreed within 0.05 eV on a centre and 1 point on a share nine times in ten, but another choice of orbitals often changes a share by 10 to 60% of itself, and typically moves a centre by 0.1 eV, or by 0.3 for an early metal's d and 0.7 for a metal's p."}, "notes": ["Our DFT code projects the states on free atoms' orbitals, made orthogonal by Löwdin's method, and our own script averages over energy, so counts and shares are approximate.", "A shell's centre is the mean energy of the middle 80% of its filled states, over all its element's atoms, and its marks are the means around their 10% and 90% points. Its count includes its share of the bonds, so a formally empty shell has one too.", "Energies are from the Fermi level, and states are counted down to −17 eV. A shell may have gaps between its marks, so its centre is a mean and needn't be a level. Weight in a distant band can pull a mark far out, and the centre too.", "Densities of states are of both spins, and are converged to about 5%, except beside narrow peaks and in dips. Those at the Fermi level are averaged over about 0.1 eV, so beside a steep edge they take in its tail.", "The rest of the states lies in shells that aren't named, such as most elements' outer s, or in no orbital, as between the atoms. Most metals' empty p shells aren't projected on, so their neighbours' counts and shares take in part of that weight.", "These states are calculated without spin–orbit coupling, which would split Ta 5d."], "values": {"filled_shells": {"Ta 5d": {"electrons_per_atom": 3.8, "centre_eV": -3.36, "lower_mark_eV": null, "upper_mark_eV": -0.7}, "Nb 4d": {"electrons_per_atom": 3.9, "centre_eV": null, "lower_mark_eV": null, "upper_mark_eV": -1.2}, "C 2p": {"electrons_per_atom": 3.3, "centre_eV": -4.9, "lower_mark_eV": -6.8, "upper_mark_eV": -2.6}}, "states_at_the_fermi_level_per_eV_per_atom": 0.23, "mean_states_per_eV_per_atom_in_ranges_from_the_fermi_level": {"−1.5 to 0 eV": 0.42, "−0.3 to 0 eV": 0.28, "0 to 0.3 eV": 0.29, "0 to 1.5 eV": 0.39}, "shares_at_the_fermi_level_percent": {"Ta 5d": 70, "Nb 4d": 15, "C 2p": 11, "the rest": 4}, "states_at_the_fermi_level_per_eV_per_atom_of_its_element": {"Ta 5d": 0.33, "Nb 4d": 0.35, "C 2p": 0.064}}, "structure": {"cell": {"a": 13.637, "b": 3.111, "c": 6.247, "beta": 103.75}, "sites": [["Ta", "2a", 0, 0, 0], ["Ta", "4i", 0.3328, 0, 0.1714], ["Ta", "4i", 0.3345, 0, 0.6571], ["Nb", "2c", 0, 0, 0.5], ["C", "4i", 0.1673, 0, 0.5853], ["C", "4i", 0.4967, 0, 0.245]], "relaxed_in": "r²SCAN", "starting_structure": "a calculated one from the Alexandria database"}, "ground_state": {"method": "r²SCAN", "program": "our DFT code", "energy_above_hull_meV_per_atom": 85, "magnetic_order": "none"}, "notes_on_the_results": {"notes": ["Part of Nb 4d lies far down, among the s bands, which pull its lower mark down to −10.6 eV, and can pull its centre too, which comes out at −4.74 eV, so neither is given as a value.", "Part of Ta 5d lies far down, among the s bands, which pull its lower mark down to −8.5 eV, so that isn't given as a value.", "Within 1.5 eV of the Fermi level the density of states, per eV and atom and averaged over about 0.1 eV, is highest (0.59) at −0.75 eV. It stays above half of that from −1.33 to −0.18 eV. Within 1.5 eV of the Fermi level it is lowest (0.23) at −0.05 eV."]}, "run_times": {"this_property": ["Our DFT code, r²SCAN single point with density of states (10 atoms, 864 k-points, 5,324-point k-mesh for the density of states): 68 s on 16 vCPUs (AMD EPYC)."]}}